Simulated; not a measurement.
{"formula": "Cs3Ti2Br9", "space_group": "Cmc2_1", "property": "a calculation that gave no result", "of": {"calculation": "piezoelectricity"}, "method": {"name": "piezoelectricity, for the crystal as relaxed in r²SCAN+U+rVV10 (U = 1.4 eV on Ti)", "program": "dft"}, "notes": ["Perturbation theory here doesn't take r²SCAN+U+rVV10 with spin. So this calculation moves atoms for the vibrations and the Born charges, and takes the electronic permittivity from HSE06, or failing that from PBEsol. It also repeats the whole in PBEsol, for comparison.", "The remaining notes are on the crystal's structure and ground state.", "In our tests on five chlorides and bromides, the gap in r²SCAN with a U was up to 1.5 eV too narrow.", "r²SCAN+U+rVV10 can choose the wrong magnetic order, or give one to a crystal that really has none.", "A U can give moments to a compound with one d electron that really has none, as it does the metal SrVO₃, and VO₂, whose ions really pair.", "With a U, an order of the d orbitals can distort a crystal far more than it really does."], "caution": "The crystal's structure or ground state is in some doubt; see the notes after the results.", "structure": {"cell": {"a": 7.521, "b": 13.164, "c": 18.818}, "sites": [["Cs", "4a", 0, 0.0057, 0], ["Cs", "4a", 0, 0.3275, 0.3277], ["Cs", "4a", 0, 0.3349, 0.6737], ["Ti", "4a", 0, 0.3378, 0.0942], ["Ti", "4a", 0, 0.3404, 0.9084], ["Br", "4a", 0, 0.1726, 0.1634], ["Br", "4a", 0, 0.1762, 0.8384], ["Br", "4a", 0, 0.4966, 0.0029], ["Br", "8b", 0.2359, 0.2592, 0.0003], ["Br", "8b", 0.2435, 0.4216, 0.8378], ["Br", "8b", 0.2497, 0.4141, 0.1628]], "relaxed_in": "r²SCAN+U+rVV10 (U = 1.4 eV on Ti)", "starting_structure": "a calculated one from the Materials Cloud three-dimensional crystals database, as copied in the data set Massive Atomic Diversity"}, "ground_state": {"method": "r²SCAN+U+rVV10", "program": "dft", "energy_above_hull_meV_per_atom": 0, "magnetic_order": "ferromagnetic", "kind_of_order_is_decided_in_this_method": false}, "notes_on_the_results": {"notes": ["Under a small strain the magnetic atoms' orbitals changed their filling, so the response couldn't be followed.", "The remaining notes are on the crystal's structure and ground state.", "The crystal's relaxation began in space group P6_3/mmc with 28 atoms in the primitive cell, and didn't keep that symmetry.", "The magnetic order is undecided, since the lowest states are too close to rank with confidence.", "The gap depends on the order: in r²SCAN+U+rVV10 and on the same k-points, another state, with opposed spins and no net moment, has a gap that is 0.06 eV wider."]}, "run_times": {"this_calculation": ["r²SCAN+U+rVV10 finite-difference Γ-point phonons with their ground state (28 atoms, 16 k-points, spin-polarised): 3.4 h on 16 vCPUs (AMD EPYC).", "r²SCAN+U+rVV10 single point with Berry-phase polarisation, 55 runs (28 atoms, spin-polarised): from 37 s to 5.3 min (both of those: 32 k-points) on 16 vCPUs, summing to 81 min.", "HSE06 single point (28 atoms, 9 k-points, spin-polarised): 13 min on 16 vCPUs (AMD EPYC).", "HSE06 DFPT permittivity and Born charges with their ground state (28 atoms, 9 k-points, spin-polarised): 2.2 h on 32 vCPUs (AMD EPYC).", "PBEsol+U single point, 2 runs (28 atoms, 12 k-points, spin-polarised): 52 to 69 s each on 4 vCPUs (AMD EPYC).", "PBEsol+U single point (28 atoms, 50 k-points, spin-polarised): 35 s on 16 vCPUs (AMD EPYC).", "PBEsol+U search for the lowest filling of the orbitals (28 atoms, 4 k-points, spin-polarised, light settings): 6.0 min on 4 vCPUs (AMD EPYC).", "PBEsol+U single point with band energies, 2 runs (28 atoms, 50 k-points, spin-polarised): 38 s (bands at 4 k-points) and 46 s (bands at 28 k-points) on 16 vCPUs (AMD EPYC).", "PBEsol+U DFPT permittivity and Born charges with their ground state (28 atoms, 9 k-points, spin-polarised): 5.6 min on 16 vCPUs (AMD EPYC).", "PBEsol+U DFPT permittivity and Born charges with their ground state (28 atoms, 16 k-points, 96-point k-mesh for the field's response in a reduced basis, spin-polarised): 9.6 min on 32 vCPUs (AMD EPYC).", "Together these used 158 vCPU-hours."]}}